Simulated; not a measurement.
{"formula": "CsTm2Cu3Se5", "space_group": "Cmcm", "property": "refractive index and optical absorption", "method": {"name": "r²SCAN by independent particles, moved to HSE06's gap, without excitons, local fields, phonons or spin–orbit coupling", "program": "our DFT code", "known_error": "We have no test with 4f electrons held in the core, and in our tests on 54 other crystals with direct gaps over 1.2 eV, it missed the refractive index measured below the gap by 3% on average."}, "notes": ["The 4f electrons of Tm are held in the core, so every transition from or to them is missing, and the real crystal can absorb light below these onsets.", "The onsets share the error of HSE06's gap. In our tests on 80 compounds of Cu or Ag, HSE06 missed the measured gap by 0.35 eV on average, and was usually too narrow.", "Coordinates of k are in the reciprocal axes of the conventional cell.", "The remaining notes are on the crystal's structure and ground state.", "Tm is calculated as trivalent, with its 4f electrons held in the core, so their moment and levels are left out. Its PAW file is pslibrary's, regenerated with an added f projector that was set by agreement with VASP.", "Tm's empty 4f level may really lie below the conduction band, and narrow the gap.", "r²SCAN puts Cu's and Ag's filled d levels too high, so such a compound's gap is typically 0.6 to 1.1 eV too narrow, and can close."], "values": {"refractive_index_at_long_wavelengths": 2.69, "electronic_permittivity": 7.24, "refractive_index_at_589_nm": 3.01, "refractive_index_at_589_nm_by_polarisation": {"along a": 2.94, "along b": 2.95, "along c": 3.13}, "birefringence_at_long_wavelengths": 0.114, "birefringence_at_589_nm": 0.185, "abbe_number": null, "onset_of_direct_absorption_at_1_per_μm_eV": 2.43, "onset_above_band_gap_eV": 0.29, "onset_of_direct_absorption_at_10_per_μm_eV": 2.84, "direct_absorption_at_589_nm_per_μm": 0, "efficiency_of_an_ideal_solar_cell_0.5_μm_thick_by_direct_absorption_percent": 12.6}, "structure": {"cell": {"a": 4.079, "b": 14.572, "c": 17.192}, "sites": [["Cs", "4c", 0, 0.0609, 0.25], ["Tm", "8f", 0, 0.1933, 0.5921], ["Cu", "4c", 0, 0.3446, 0.25], ["Cu", "8f", 0, 0.4186, 0.5322], ["Se", "4c", 0, 0.7626, 0.25], ["Se", "8f", 0, 0.169, 0.0688], ["Se", "8f", 0, 0.4366, 0.1122]], "relaxed_in": "r²SCAN", "starting_structure": "a measured one from the Crystallography Open Database"}, "ground_state": {"method": "r²SCAN", "program": "our DFT code", "energy_above_hull_meV_per_atom": 8, "magnetic_order_without_4f_moments": "none"}, "notes_on_the_results": {"notes": ["Every transition is moved up by 0.62 eV, which makes the least direct gap 2.25 eV, as in HSE06. The band gap in HSE06 is 2.15 eV, and without phonons nothing is absorbed between the two.", "The transition across r²SCAN's least direct gap, at the zone-boundary point k = (0, 1, 0), is weak: its Kane energy 2|p|²/m is 0.22 eV, as a mean over polarisations (0.00 along a, 0.65 along b and 0.00 along c). The first transition at that point whose mean Kane energy is 1 eV or more lies 0.90 eV higher.", "Some polarisation reaches 1 per μm at 2.39 eV, and at 2.53 eV all of them do, a spread of 0.14 eV. By axis, it is first reached at 2.42 eV along a, 2.39 eV along b and 2.53 eV along c.", "Up to 9 eV, the mean ε₂, smoothed by 0.1 eV, has peaks of 8.9 at 3.4 eV and 7.8 at 6.6 eV.", "The mean index rises by 0.4083 from 656 to 486 nm, for an Abbe number of 4.9, which doesn't count, since the crystal absorbs at or near those wavelengths.", "Sunlight (AM1.5G) offers 11.6 mA/cm² above the band gap of 2.15 eV, of which a film 500 nm thick on a mirror, with no reflection at its front, absorbs 7.5 by direct transitions. With only the radiative loss of a perfect absorber with that gap, a film's efficiency would be 12.6%."]}, "run_times": {"this_property": ["Our DFT code, HSE06 single point with band energies (22 atoms, 20 k-points, bands at 4 k-points): 6.7 min on 16 vCPUs (AMD EPYC).", "Our DFT code, r²SCAN single point with independent-particle optics (22 atoms, 48 k-points, 24-point k-mesh for the optics, 283 bands, k·p interpolation between the k-points): 4.2 min on 4 vCPUs (AMD EPYC).", "Our DFT code, r²SCAN single point with independent-particle optics (22 atoms, 48 k-points, 1 k-point for the optics, 58 empty bands): 96 s on 4 vCPUs (AMD EPYC).", "Together these used 2.2 vCPU-hours."]}}